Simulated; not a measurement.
{"formula": "Ag4P2S7", "space_group": "C2/c", "property": "point defect", "of": {"defect": "interstitial Cu"}, "method": {"name": "r²SCAN supercell at one k-point, searched from several starting structures in PBEsol, corrected for its size, and set against HSE06's band edges", "program": "VASP 6.6.1, with our DFT code for the band edges and the permittivity, and pydefect 0.10.1 for the correction"}, "notes": ["Charges from +3 to −1 were calculated, in a supercell of 78 atoms whose images lie 10.9 Å apart. There, at one mean-value k-point, away from Γ, VASP relaxed ten defect structures with PBEsol, and then, with r²SCAN, the best at each charge that the defect held. A relaxation stops, often at its first step in the second functional, once it is predicted to gain under 4 meV more in the first or 8 meV in the second, and that gain is counted. One that runs out of steps may have up to 50 meV left. The size correction (after Kumagai and Oba) uses a static permittivity of 8.6 to 11.7 by axis.", "Only its likeliest places were calculated, so a lower one may have been missed. Only the nearest neighbours are listed, so longer bonds may be left out.", "The remaining notes are on the crystal's structure and ground state.", "r²SCAN puts Cu's and Ag's filled d levels too high, so such a compound's gap is typically 0.6 to 1.1 eV too narrow, and can close."], "caution": "Some of these results are doubtful; see the notes after them.", "values": {"stable_charges": null, "transition_levels": null, "formation_energy_with_fermi_level_at_valence_band_top_eV": null, "formation_energy_with_fermi_level_in_mid_gap_eV": null}, "structure": {"cell": {"a": 10.881, "b": 6.547, "c": 16.333, "beta": 106.73}, "sites": [["Ag", "8f", 0.0394, 0.2153, 0.0538], ["Ag", "8f", 0.2421, 0.2084, 0.662], ["P", "8f", 0.1088, 0.1779, 0.8567], ["S", "4e", 0, -0.0024, 0.25], ["S", "8f", 0.0047, 0.3654, 0.5993], ["S", "8f", 0.1731, 0.064, 0.4359], ["S", "8f", 0.2439, 0.1786, 0.1766]], "relaxed_in": "r²SCAN", "starting_structure": "a measured one from the Crystallography Open Database"}, "ground_state": {"method": "r²SCAN", "program": "our DFT code", "energy_above_hull_meV_per_atom": 0, "magnetic_order": "none"}, "notes_on_the_results": {"notes": ["The band edges are HSE06's, by our DFT code, 2.9 eV apart. Aligned by the mean electrostatic potential, HSE06's valence-band top lies 0.48 eV below r²SCAN's, and its conduction-band bottom 0.23 eV above r²SCAN's, whose gap is 2.19 eV with the supercell's settings. Unless it is said below, a deep level stays put while those edges move, so its depth changes by that edge's shift.", "The defect's levels aren't settled, since at a charge of +3 the whole cell rearranged. Started from the same rearrangement, the perfect supercell gains nothing that matters in PBEsol, so the rearrangement is the defect's own, and reaches too far for this cell.", "The study goes on without counting those runs of the defect, so none of the numbers below is settled. That leaves no calculated state at a charge of +3, though one there may be stable. It may lie far lower, so any formation energy below may be far too high, and any charge beyond those that were calculated is a guess. As the Fermi level rises through the gap, the defect's charge goes from +1 to −1. (+1/−1) isn't settled: at a charge of 0, the search for a trapped electron found only one that has at most a quarter of its orbital on any one atom, and whose depth this method can't give. Such a carrier can still be a small polaron that one atom shares with its neighbours. By r²SCAN or r²SCAN+rVV10, with the self-interaction taken out, most that we examined had over two thirds of their orbital on seven atoms. Whatever that state's energy, the charges +1 and −1 cross 1.79 eV above the valence-band top and 1.11 eV below the conduction-band bottom, so the donor level is at least that deep. The charge of −1 may not be stable at all, since the state at a charge of 0 may lie lower.", "At a charge of +1, it has 3 S at 2.22 to 2.37 Å. At a charge of −1, it has 3 S at 2.26 Å and 1 Ag at 2.74 Å, and one S atom has moved 1.1 Å off its site.", "Formation energy, not settled: 1.37 eV with the Fermi level in mid-gap (−0.08 eV at the valence-band top and 0.60 eV at the conduction-band bottom), under the conditions of growth that favour the defect most, with a chemical potential, counted from the element at 0 K, of −0.64 eV for Cu, in equilibrium with solid Ag₃PS₄ from the Materials Project, solid Ag₂PS₃ from the Materials Project and solid CuPS₃ from the Materials Project. Where the energy is below zero, the defect would form until it had moved the Fermi level.", "At a charge of +3 and +1 at least one starting structure didn't settle, or rearranged the whole cell, and is left out. Where Cu has a partly filled d or f shell, its levels are less sure, since r²SCAN misplaces such a shell.", "These further numbers aren't settled. A state at a charge of 0 isn't counted, since a carrier might trap itself more deeply. If it is counted, then by r²SCAN's own states, at +1, 0 and −1, the metastable (+1/0) lies 0.58 eV below the conduction-band bottom. At a charge of 0 the search for a trapped electron found one that is bound by 0.85 eV, but only 22% of it lies on its leading atom. The distortion that traps the electron costs 0.99 eV, so that its light would peak at 1.07 eV."], "on_the_method": {"known_error": "This sort of defect wasn't checked systematically, but donors' levels deeper than 0.1 eV were 0.4 eV from measured ones on average, and anion vacancies' 0.6 eV; formation energies were 0.5 eV off for Schottky and Frenkel pairs, nearly all in halides, and a like calculation of neutral oxygen vacancies was 0.8 eV off."}}, "run_times": {"this_property": ["Our DFT code, r²SCAN single point (26 atoms, 15 k-points): 15 s on 4 vCPUs (AMD EPYC).", "Our DFT code, HSE06 single point with band energies (26 atoms, 15 k-points, bands at 2 k-points): 4.5 min on 16 vCPUs (AMD EPYC).", "Our DFT code, r²SCAN single point with band energies (26 atoms, 36 k-points, bands at 4 k-points): 11 s on 16 vCPUs (AMD EPYC).", "Our DFT code, r²SCAN DFPT Γ-point phonons, permittivity and Born charges with their ground state (26 atoms, 32 k-points, further k-points of its own for the field's response): 2.5 min on 16 vCPUs (AMD EPYC).", "pydefect, finite-size charge corrections, 18 runs: 2 to 4 s each on 4 vCPUs, summing to 45 s.", "Its runs, timed or not, include those on the perfect crystal, and any on an element, but not those behind its hull of competing phases."]}}